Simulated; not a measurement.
{"property": "hyperfine couplings of a paramagnetic defect, as ESR and ENDOR would see them", "host": "4H-SiC", "formula": "SiC", "defect": "Mg on a site of Si next to vanadium (V, which isn't a vacancy) on a site of Si", "symbol": "Mg_Si–V_Si", "charge": -2, "spin_S": "1/2", "lies_on": "the quasi-cubic site of Si and the quasi-cubic site of Si", "method": "Every coupling is calculated by DFT, and not measured, in the plane-wave PAW program VASP 6.6.1 (a patched build), with the tensors as in Szász, Hornos, Marsman and Gali (Phys. Rev. B 88, 075202). Each is under its method's name: the screened hybrid HSE06; DD-PBE0, an unscreened hybrid with a share of 1/ε∞ = 0.151 of exact exchange (with ε∞ from r²SCAN in our DFT code); the meta-GGA r²SCAN; or the GGA PBEsol. With less exact exchange a trapped carrier tends to spread further. The cell has 160 sites, on r²SCAN's lattice from our DFT code, with the Γ point alone, a cutoff of 405 eV and the PAW files C, Mg_pv, Si_GW and V_pv. The starting structure and the spin came from an earlier search over sites, shapes and spins, in r²SCAN and HSE06 in our DFT code. HSE06 relaxed it at that spin, aiming at forces under 0.05 eV/Å. Each method was then made self-consistent at that one structure and spin, from HSE06's orbitals. To show the one k-point's error, which is probably smaller in the hybrids, PBEsol was also run on a 2×2×2 Monkhorst–Pack mesh. The contact term includes VASP's perturbative term for the core's polarisation at C and V, which VASP finds with a GGA's potential in every method. It leaves out the frozen core's polarisation at Mg and Si. The calculation is scalar-relativistic, with no spin–orbit coupling, and so has no g shift and no orbital term. It has no vibrations either. Nuclear spins, moments and abundances are from EasySpin's table, after Stone (IAEA INDC(NDS)-0658 and 0650). For V the quadrupole moment is from Stone's later table (INDC(NDS)-0833).", "lab_check": "For transition-metal guests' own nuclei, the method missed its check against 28 measured couplings: HSE06's median error in a coupling's size was 39%, with 8 within 30%. DD-PBE0's was 39%, r²SCAN's 51% and PBEsol's 48%. Even the 16 d³ and d⁵ ions of V to Fe, which have little orbital moment, were all too small in size in HSE06, by 30 to 57%. The 5 d⁷ and d⁸ ions of Co, Ni and Cu, whose orbital term is left out, were all too large, by 15 to 216%. For nuclei other than transition-metal guests' own, the method passed its check against 73 measured couplings of 45 centres: HSE06's median error in a coupling's size was 7%, with 65 within 30%. DD-PBE0's was 7%, r²SCAN's 10% and PBEsol's 19%. HSE06's median error in 16 measured quadrupole couplings' sizes was 8%, and 58 of 71 centres had the point group of their source's model. Signs weren't checked, and many of the measured values were read from abstracts or from others' tables. Another 8 measured centres have no finished calculation.", "known_error": "In tests in HSE06 on a few centres, the largest coupling of the atom with the most spin changed by up to 7% in a cell twice as large (5 centres, in SiC, AlN, Si₃N₄ and HfO₂), by up to 3% with a higher cutoff and finer grids (9 centres), and by under 1% when relaxed further (10). In the first two of those tests, weaker couplings changed by up to 11% and 6%. All of those were at the Γ point. For five more centres in smaller cells of InGaZnO₄, In₂O₃ and ZnO, three of them at a mean-value point, the higher cutoff and finer grids changed none by over 4%. In narrower gaps the spin reaches further, and the errors are larger: for Se⁺ in Si, in PBEsol, 512 sites on a mesh changed the nearest Si's coupling by about 20%, and a weaker one by over a factor of two. Each PAW file was tested on a few small radicals or free ions, against all-electron X2C in PySCF in the same functional, with the coupling's operator by our own code. Each isotope below has VASP's error in a for the worst test with s-like spin, and for the worst with pure p or d spin, whose a comes from polarisation alone, where there was such a test. Those errors are percentages of the all-electron HSE06 value, and a positive one lies on the side away from zero. With p or d spin, much of r²SCAN's and PBEsol's difference from HSE06 in a is this error in the core's treatment, so b and the atoms' spins compare the functionals more fairly. The field gradients weren't tested in that way. Quadrupole couplings of B, Zn, Ga, Ge and In may be somewhat off. Searching 61 defects again, with three times the random moves, found a lower state at 7 of their 183 stable charges (4%).", "definitions": "Couplings are for H = S·A·I, with the state's whole spin S, and include the sign of the isotope's magnetic moment. The isotropic part a is the contact term. The axial part b is half of the dipolar principal value of largest size, so an axial tensor has a + 2b along its axis and a − b across it. At g = 2, 28.0 MHz splits a line by 1 mT. Vzz is the electric field gradient's principal value of largest size, and η is |Vxx − Vyy|/|Vzz|. In the methods other than HSE06, b and Vzz are from the principal values whose axes lie nearest to HSE06's. An atom's spin is the net spin, in electrons, of all the space that is nearer to it than to any other atom, so a vacancy's is shared among its neighbours. The parts by angular momentum are those within its PAW sphere, which misses much of a diffuse orbital and can take in some of a neighbour's. Places are in Å from the defect's middle. They and the axes are in the Cartesian frame of the primitive cell below. A small v is a vacancy.", "notes": ["Spin lies in the d shell of V. Except in high-spin d⁵ and octahedral d³, the missing orbital term can change its couplings by up to a factor of three, or even their sign."], "structure_in_HSE06": {"in_words": "One Mg lies on a 4-fold site of Si, with 4 C at 2.08 to 2.11 Å. One V lies on a 4-fold site of Si, with 4 C at 1.85 to 2.01 Å. Those two atoms are 3.04 Å apart.", "atoms_as_element_x_y_z_spin": ["Mg 0.76 1.32 0.02 0.00", "V -0.76 -1.32 -0.02 1.04", "C 0.83 -0.67 -0.70 -0.06", "C -2.41 -0.39 -0.63 -0.01", "C -0.75 -3.22 -0.63 -0.01", "C -0.77 -1.33 1.99 -0.01", "C -0.94 2.30 -0.67 0.00", "C 2.48 2.30 -0.66 0.00", "C 0.77 1.32 2.11 0.00"]}, "spin_on_all_atoms_by_element": {"HSE06": {"C": -0.09, "Mg": 0.0, "Si": 0.06, "V": 1.04}, "DD-PBE0": {"C": -0.06, "Mg": 0.0, "Si": 0.07, "V": 1.0}, "r²SCAN": {"C": -0.07, "Mg": 0.0, "Si": 0.08, "V": 1.0}, "PBEsol": {"C": -0.01, "Mg": 0.0, "Si": 0.11, "V": 0.91}, "PBEsol on the mesh": {"C": -0.01, "Mg": 0.0, "Si": 0.1, "V": 0.91}}, "isotopes": {"⁵¹V": {"I": "7/2", "γ/2π_MHz/T": 11.213, "Q_barn": -0.052, "natural_abundance_percent": 99.75, "tests_on_radicals": {"with pure d spin": {"all_electron_a_in_HSE06_MHz": -278, "VASP's_error_percent": {"HSE06": 1, "PBEsol": 5}}}}, "²⁵Mg": {"I": "5/2", "γ/2π_MHz/T": -2.608, "Q_barn": 0.199, "natural_abundance_percent": 10.0, "tests_on_radicals": {"with s-like spin": {"all_electron_a_in_HSE06_MHz": -177, "VASP's_error_percent": {"HSE06": 0, "r²SCAN": -6, "PBEsol": 0}}, "VASP's_error_in_b_in_HSE06_percent": 1}}, "¹³C": {"I": "1/2", "γ/2π_MHz/T": 10.708, "natural_abundance_percent": 1.07, "tests_on_radicals": {"with s-like spin": {"all_electron_a_in_HSE06_MHz": 288, "VASP's_error_percent": {"HSE06": 1, "r²SCAN": 9, "PBEsol": 5}}, "with pure p spin": {"all_electron_a_in_HSE06_MHz": 83.2, "VASP's_error_percent": {"HSE06": 5, "r²SCAN": 40, "PBEsol": 19}}, "VASP's_error_in_b_in_HSE06_percent": 3}}, "²⁹Si": {"I": "1/2", "γ/2π_MHz/T": -8.465, "natural_abundance_percent": 4.6832, "tests_on_radicals": {"with s-like spin": {"all_electron_a_in_HSE06_MHz": -416, "VASP's_error_percent": {"HSE06": 1, "r²SCAN": -5, "PBEsol": 2}}, "with pure p spin": {"all_electron_a_in_HSE06_MHz": -145, "VASP's_error_percent": {"HSE06": 3, "r²SCAN": -15, "PBEsol": 8}}, "VASP's_error_in_b_in_HSE06_percent": -1}}}, "about_the_shells": "No symmetry was imposed on the runs. The approximate point group has those of the crystal's operations that keep the nearby atoms within 0.07 Å (0.2 Å in a flexible network, if its bonds match), and the main spins and their couplings within 15%, in HSE06 or on a mesh if one was run. Spins and tensors are averaged over it, since the supercell and its k-point often have less symmetry than the defect. Where they split like nuclei by more than that, the group found is too low. A shell is the nuclei of one element that lie about as far from the defect's middle and whose principal values match within about 5% of the largest, by symmetry or by chance. Its values are their mean, and its place, neighbours and axis are those of one of them. Only the defect's own atoms, those with the most spin and the most strongly coupled are given, and none that lies nearly as close to the defect's image in the next cell. The values are for one frozen structure, whose spin can be gathered on fewer atoms than ESR finds. A real centre that hops or tunnels between like distortions shows their average, and one on another of the host's sites may differ.", "approximate_point_group": "C1", "shells": [{"nucleus": "⁵¹V", "count": 1, "role": "the defect's own and the one with the most spin in HSE06", "place_Å": "-0.76 -1.32 -0.02", "neighbours": "4 C at 1.85 to 2.01 Å", "spin_on_each_atom": {"HSE06": 1.037, "DD-PBE0": 0.997, "r²SCAN": 0.996, "PBEsol": 0.906, "PBEsol on the mesh": 0.914}, "spin_in_its_sphere_in_HSE06": {"s": 0.009, "p": 0.002, "d": 1.008}, "isotropic_a_MHz": {"HSE06": -70.3, "DD-PBE0": -66.8, "PBEsol": -61.1, "PBEsol on the mesh": -62.5}, "core's_part_of_a_in_HSE06_MHz": -255, "axial_b_MHz": {"HSE06": -92.0, "DD-PBE0": -88.7, "r²SCAN": -79.3, "PBEsol": -79.7, "PBEsol on the mesh": -80.4}, "principal_values_in_HSE06_MHz": [-254, 28.0, 15.3], "axis_of_b_in_HSE06": "0.78 -0.35 -0.52", "quadrupole_coupling_eQVzz/h_MHz": {"HSE06": -5.49, "DD-PBE0": -5.15, "r²SCAN": -4.68, "PBEsol": -4.39, "PBEsol on the mesh": -4.31}, "η_in_HSE06": 0.47}, {"nucleus": "²⁵Mg", "count": 1, "role": "the defect's own", "place_Å": "0.76 1.32 0.02", "from_the_nearest_atom_with_the_most_spin_Å": 3.04, "neighbours": "4 C at 2.08 to 2.11 Å", "spin_on_each_atom": {"HSE06": -0.004, "DD-PBE0": -0.004, "r²SCAN": -0.004, "PBEsol": -0.002, "PBEsol on the mesh": -0.002}, "spin_in_its_sphere_in_HSE06": {"p": -0.001, "d": -0.001}, "isotropic_a_MHz": {"HSE06": 0.98, "DD-PBE0": 0.9, "r²SCAN": 0.94, "PBEsol": 0.67, "PBEsol on the mesh": 0.76}, "axial_b_MHz": {"HSE06": 0.26, "DD-PBE0": 0.25, "r²SCAN": 0.3, "PBEsol": 0.22, "PBEsol on the mesh": 0.19}, "principal_values_in_HSE06_MHz": [1.51, 0.9, 0.55], "axis_of_b_in_HSE06": "-0.38 0.82 0.44", "quadrupole_coupling_eQVzz/h_MHz": {"HSE06": 4.33, "DD-PBE0": 4.44, "r²SCAN": 4.46, "PBEsol": 4.71, "PBEsol on the mesh": 4.68}, "η_in_HSE06": 0.53}, {"nucleus": "¹³C", "count": 1, "place_Å": "0.83 -0.67 -0.70", "from_the_nearest_atom_with_the_most_spin_Å": 1.85, "neighbours": "2 Si at 1.81 to 1.82 Å, 1 V at 1.85 Å and 1 Mg at 2.11 Å", "spin_on_each_atom": {"HSE06": -0.056, "DD-PBE0": -0.046, "r²SCAN": -0.054, "PBEsol": -0.031, "PBEsol on the mesh": -0.031}, "spin_in_its_sphere_in_HSE06": {"s": -0.005, "p": -0.041}, "isotropic_a_MHz": {"HSE06": -27.0, "DD-PBE0": -23.4, "r²SCAN": -25.8, "PBEsol": -19.1, "PBEsol on the mesh": -19.4}, "core's_part_of_a_in_HSE06_MHz": 8.01, "axial_b_MHz": {"HSE06": -4.55, "DD-PBE0": -4.28, "r²SCAN": -5.18, "PBEsol": -3.67, "PBEsol on the mesh": -3.47}, "principal_values_in_HSE06_MHz": [-36.1, -22.5, -22.4], "axis_of_b_in_HSE06": "0.06 0.96 0.28"}, {"nucleus": "²⁹Si", "count": 2, "place_Å": "-0.76 -3.13 -2.49", "from_the_nearest_atom_with_the_most_spin_Å": 3.07, "neighbours": "4 C at 1.86 to 1.89 Å", "spin_on_each_atom": {"HSE06": 0.009, "DD-PBE0": 0.009, "r²SCAN": 0.011, "PBEsol": 0.012, "PBEsol on the mesh": 0.012}, "spin_in_its_sphere_in_HSE06": {"s": 0.004, "p": 0.004}, "isotropic_a_MHz": {"HSE06": -31.7, "DD-PBE0": -35.3, "r²SCAN": -39.7, "PBEsol": -46.9, "PBEsol on the mesh": -39.4}, "axial_b_MHz": {"HSE06": -1.62, "DD-PBE0": -1.64, "r²SCAN": -1.69, "PBEsol": -1.63, "PBEsol on the mesh": -1.69}, "principal_values_in_HSE06_MHz": [-35.0, -30.3, -29.9], "axis_of_b_in_HSE06": "0.02 0.13 0.99"}, {"nucleus": "²⁹Si", "count": 1, "place_Å": "0.78 -0.48 -2.51", "from_the_nearest_atom_with_the_most_spin_Å": 3.05, "neighbours": "4 C at 1.82 to 1.90 Å", "spin_on_each_atom": {"HSE06": 0.004, "DD-PBE0": 0.005, "r²SCAN": 0.005, "PBEsol": 0.006, "PBEsol on the mesh": 0.005}, "spin_in_its_sphere_in_HSE06": {"s": 0.003, "p": 0.004, "d": -0.001}, "isotropic_a_MHz": {"HSE06": -28.6, "DD-PBE0": -31.0, "r²SCAN": -35.4, "PBEsol": -38.9, "PBEsol on the mesh": -32.9}, "axial_b_MHz": {"HSE06": -1.37, "DD-PBE0": -1.34, "r²SCAN": -1.34, "PBEsol": -1.19, "PBEsol on the mesh": -1.2}, "principal_values_in_HSE06_MHz": [-31.3, -27.4, -27.0], "axis_of_b_in_HSE06": "-0.19 -0.13 0.97"}, {"nucleus": "²⁹Si", "count": 1, "place_Å": "2.34 -1.37 0.03", "from_the_nearest_atom_with_the_most_spin_Å": 3.1, "neighbours": "4 C at 1.81 to 1.90 Å", "spin_on_each_atom": {"HSE06": 0.006, "DD-PBE0": 0.007, "r²SCAN": 0.008, "PBEsol": 0.009, "PBEsol on the mesh": 0.009}, "spin_in_its_sphere_in_HSE06": {"s": 0.003, "p": 0.005, "d": -0.002}, "isotropic_a_MHz": {"HSE06": -26.5, "DD-PBE0": -28.6, "r²SCAN": -33.4, "PBEsol": -35.0, "PBEsol on the mesh": -33.0}, "axial_b_MHz": {"HSE06": -1.69, "DD-PBE0": -1.75, "r²SCAN": -1.81, "PBEsol": -1.84, "PBEsol on the mesh": -1.84}, "principal_values_in_HSE06_MHz": [-29.9, -25.1, -24.5], "axis_of_b_in_HSE06": "0.89 -0.42 0.17"}, {"nucleus": "²⁹Si", "count": 1, "place_Å": "-3.86 -1.34 0.02", "from_the_nearest_atom_with_the_most_spin_Å": 3.1, "neighbours": "4 C at 1.85 to 1.89 Å", "spin_on_each_atom": {"HSE06": 0.007, "DD-PBE0": 0.008, "r²SCAN": 0.009, "PBEsol": 0.011, "PBEsol on the mesh": 0.009}, "spin_in_its_sphere_in_HSE06": {"s": 0.003, "p": 0.004}, "isotropic_a_MHz": {"HSE06": -24.7, "r²SCAN": -31.7, "PBEsol": -38.2, "PBEsol on the mesh": -32.6}, "axial_b_MHz": {"HSE06": -1.51, "DD-PBE0": -1.55, "r²SCAN": -1.61, "PBEsol": -1.61, "PBEsol on the mesh": -1.58}, "principal_values_in_HSE06_MHz": [-27.7, -23.4, -23.0], "axis_of_b_in_HSE06": "0.84 0.37 -0.40"}, {"nucleus": "²⁹Si", "count": 1, "place_Å": "-2.33 1.36 0.01", "from_the_nearest_atom_with_the_most_spin_Å": 3.1, "neighbours": "4 C at 1.81 to 1.91 Å", "spin_on_each_atom": {"HSE06": 0.006, "DD-PBE0": 0.007, "r²SCAN": 0.009, "PBEsol": 0.01, "PBEsol on the mesh": 0.008}, "spin_in_its_sphere_in_HSE06": {"s": 0.003, "p": 0.004}, "isotropic_a_MHz": {"PBEsol": -40.2, "PBEsol on the mesh": -26.0}, "axial_b_MHz": {"HSE06": -1.32, "DD-PBE0": -1.37, "r²SCAN": -1.43, "PBEsol": -1.54, "PBEsol on the mesh": -1.49}, "principal_values_in_HSE06_MHz": [-26.6, -22.9, -22.4], "axis_of_b_in_HSE06": "-0.08 0.93 0.35"}], "agreement_between_methods": {"about": "Each is against HSE06. The overlap is 1 − Σ|s − s′|/Σ(|s| + |s′|) over all atoms, and is 1 where their spins are the same. The counts and the mean are over the shells above that have a principal value of 5 MHz or more in HSE06, and the mean is of the changes' sizes, in the principal value whose axis lies nearest to that of HSE06's largest.", "DD-PBE0": {"overlap_of_the_atoms'_spins": 0.97, "shells_with_the_same_sign_of_a": "7 of 7", "same_strongest_shell": true, "mean_change_in_the_largest_principal_value_percent": 9}, "r²SCAN": {"overlap_of_the_atoms'_spins": 0.96, "shells_with_the_same_sign_of_a": "7 of 7", "same_strongest_shell": true, "mean_change_in_the_largest_principal_value_percent": 22}, "PBEsol": {"overlap_of_the_atoms'_spins": 0.89, "shells_with_the_same_sign_of_a": "7 of 7", "same_strongest_shell": true, "mean_change_in_the_largest_principal_value_percent": 37}}, "host_crystal": {"space_group": "P6_3mc", "primitive_cell_Å": ["3.0779 0.0000 0.0000", "-1.5390 2.6655 0.0000", "0.0000 0.0000 10.0772"], "supercell_matrix": [[0, 4, 0], [2, -1, -1], [-5, -2, 0]], "nearest_image_Å": 12.3}, "run_times": ["a rough start in PBEsol or PBEsol+U, an HSE06 relaxation, and the couplings in HSE06 and then in the three other methods, and in PBEsol on a mesh, in VASP (160 atoms): 7,966 s on 16 vCPUs (AMD EPYC)."]}